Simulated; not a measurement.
{"formula": "TlPdCl6", "space_group": "C2/m", "property": "band gap", "method": {"name": "HSE06, without phonons or spin–orbit coupling", "program": "dft", "known_error": "In our one test on a magnet of a 4d or 5d metal HSE06's gap was about 2 eV wider than the measured one, and in 44 magnetic insulators of 3d metals it missed by 0.7 eV on average."}, "notes": ["Whether the gap is direct is judged in the zone of the magnetic cell, which is 4 times as large as the crystal's primitive cell and folds its bands.", "Spin–orbit coupling, which is left out, may narrow this gap.", "In our tests on 202 insulators with thallium, it took 0.15 eV off the gap in the median, and up to 1.0.", "The remaining notes are on the crystal's structure and ground state.", "r²SCAN+rVV10 can choose the wrong magnetic order, or give one to a crystal that really has none."], "caution": "The crystal's structure or ground state is in some doubt; see the notes after the results.", "values": {"band_gap_eV": 1.14, "gap_type": "indirect", "least_direct_gap_eV": 1.19, "band_gap_with_spin_orbit_eV": null, "sizes_of_the_largest_moments_within_atomic_spheres_μB": {"Pd": 0.52}}, "structure": {"cell": {"a": 6.301, "b": 10.39, "c": 6.27, "beta": 107.84}, "sites": [["Tl", "2a", 0, 0, 0], ["Pd", "2d", 0, 0.5, 0.5], ["Cl", "4i", 0.2438, 0, 0.7429], ["Cl", "8j", 0.2141, 0.3393, 0.7262]], "relaxed_in": "r²SCAN+rVV10", "starting_structure": "a calculated one from the Alexandria database"}, "ground_state": {"method": "r²SCAN+rVV10", "program": "dft", "energy_above_hull_meV_per_atom": 60, "band_gap_eV": 0.52, "band_gap_with_spin_orbit_eV": 0.51, "magnetic_order": "antiferromagnetic", "kind_of_order_is_decided_in_this_method": false}, "notes_on_the_results": {"notes": ["HSE06 with spin–orbit coupling isn't set up here for magnets. The change that the coupling makes in r²SCAN+rVV10 would leave a gap of 1.13 eV, but what it does to this partly filled shell there needn't hold in HSE06.", "The remaining notes are on the crystal's structure and ground state.", "The magnetic order is undecided, since the lowest states are too close to rank with confidence.", "The gap depends on the order: in r²SCAN+rVV10 and on the same k-points, another state, with a net moment of 1.0 μB per formula unit, has a gap that is 0.06 eV narrower.", "The ground state's band edges weren't searched for again with spin–orbit coupling, so its gap with that may be too wide."]}, "run_times": {"this_property": ["HSE06 single point with band energies (32 atoms, 12 k-points, bands at 11 k-points, spin-polarised): 2.5 min on 32 vCPUs (Intel Xeon)."]}}